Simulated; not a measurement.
{"formula": "KSb", "space_group": "P2_1/c", "property": "relaxed structure and ground state", "method": {"name": "AM05", "program": "VASP 6.6.1", "in_general": "The crystal is relaxed with density functional theory in VASP, a plane-wave PAW code, using AM05, a GGA functional, with spin. DFT starts from a learned potential's guess (PET-MAD or PET-OMat) where that lies near the starting structure, and from the starting structure too where the guess goes far. A few collinear magnetic orders are tried wherever a moment survives, and the relaxation keeps the starting symmetry unless such an order lowers it. All this is at 0 K, for perfectly ordered crystals, without zero-point energy, spin–orbit coupling, a Hubbard U or long-range dispersion forces. VASP gives the energies, forces and stresses, and our own optimiser moves the atoms and the cell, with the stress corrected for the finite cutoff."}, "structure": {"cell": {"a": 7.211, "b": 7.01, "c": 13.427, "beta": 114.73}, "sites": [["K", "4e", 0.2194, 0.0996, 0.3295], ["K", "4e", 0.2456, 0.6675, 0.535], ["Sb", "4e", 0.3238, 0.1679, 0.6237], ["Sb", "4e", 0.3222, 0.598, 0.286]], "relaxed_in": "AM05", "starting_structure": "a measured one from the Crystallography Open Database", "before_relaxation": {"space_group": "P2_1/c", "cell": {"a": 7.156, "b": 6.917, "c": 13.355, "beta": 115.17}, "sites": [["K", "4e", 0.2189, 0.101, 0.3318], ["K", "4e", 0.2395, 0.6668, 0.5317], ["Sb", "4e", 0.3191, 0.1662, 0.6231], ["Sb", "4e", 0.3222, 0.6009, 0.2865]]}}, "values": {"volume_Å3_per_atom": 38.53, "density_g_per_cm3": 3.47, "formation_energy_eV_per_atom": -0.405, "band_gap_eV": 0.7, "least_direct_gap_eV": 0.71, "magnetic_order": "none"}, "measured": ["Measured at an unlisted temperature: a = 7.156 Å, b = 6.917 Å, c = 13.355 Å and β = 115.17° (Zeitschrift für Kristallographie 155, 307, 1981; COD 8103558). The relaxed volume is 3.0% larger. In the measured cell, the relaxed fractional coordinates put every atom within 0.05 Å of its measured place."], "notes_on_the_results": {"notes": ["Relaxed KSb: space group P2_1/c, 16 atoms in the primitive cell, 38.53 Å³ per atom, 3.47 g/cm³", "Neighbours: K1 has 6 Sb at 3.55 to 3.73 Å and 3 K (1 at 3.87, 1 at 4.05 and 1 at 4.45 Å) [1 more Sb at 4.20 Å]. K2 has 7 Sb at 3.56 to 4.33 Å and 4 K at 3.87 to 4.45 Å [1 more Sb at 4.59 Å]. Sb1 has 2 Sb at 2.84 and 2.87 Å (110° apart) and 6 K at 3.55 to 3.93 Å [1 more K at 4.33 Å]. Sb2 has 2 Sb at 2.84 and 2.87 Å (114° apart) and 6 K at 3.55 to 3.69 Å [1 more K at 4.20 Å].", "Formation energy: −0.405 eV per atom, from bcc K (space group Im-3m) and rhombohedral Sb (space group R-3m).", "Magnetism: no moments survive from a start with parallel spins.", "Band gap (AM05): 0.70 eV, indirect, from a point near k = (0.13, 0, 0.25) to a point near k = (0.25, 0, −0.06). At their nearest, the two edges' k-points lie 0.15 Å⁻¹ apart. The least direct gap is 0.71 eV, at a point near k = (0.23, 0, −0.02). Here k is in the reciprocal axes of the conventional cell."]}, "run_times": {"this_calculation": ["VASP, AM05 single point (16 atoms, 12 k-points, spin-polarised, light settings): 1.9 min on 32 vCPUs (AMD EPYC).", "The learned potential PET-OMat, finite-difference Hessian to precondition DFT's relaxation, 2 runs (16 atoms): 12 to 15 s each on 4 vCPUs (AMD EPYC).", "VASP, AM05 relaxation, 2 runs (16 atoms): 7.0 min (18 k-points, 6 steps) and 7.2 min (36 k-points, 3 steps) on 32 vCPUs.", "VASP, AM05 single point with band energies (16 atoms, 36 k-points, bands at 145 k-points): 16 min on 32 vCPUs (AMD EPYC).", "Together these used 17 vCPU-hours."]}}